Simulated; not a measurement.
{"formula": "Li5CrI8", "space_group": "Cmmm", "property": "effective masses", "method": {"name": "r²SCAN+U+rVV10 without spin–orbit coupling or phonons, as the bare bands' conductivity masses, averaged over each edge's carriers at 300 K", "program": "The DFT code and BoltzTraP2 26.3.1", "known_error": "We have no test on magnets, whose masses depend strongly on the functional and the U."}, "notes": ["A carrier's mass is the harmonic mean over directions.", "The distance to the next band is the least at one k-point, among the states within 0.1 eV of the edge.", "A density-of-states mass is that of one band with both spins which would hold as many carriers.", "Spin–orbit coupling on its heavy atoms can change the masses markedly.", "The moments are held in their order, which a real crystal may have lost at 300 K. Another order, even of nearly the same energy, can halve or double a heavy mass.", "These masses can depend strongly on the U, and with the same U two codes differed by a quarter in one of our tests. Real carriers in such a crystal may hop as small polarons, which are left out.", "Coordinates of k are in the reciprocal axes of the conventional cell.", "The remaining notes are on the crystal's structure and ground state.", "In our tests on five chlorides and bromides, the gap in r²SCAN with a U was up to 1.5 eV too narrow.", "With spin–orbit coupling a gap in r²SCAN+U+rVV10 is usually too narrow, so it needn't be nearer the real one than the gap without.", "r²SCAN+U+rVV10 can choose the wrong magnetic order, or give one to a crystal that really has none."], "caution": "The crystal's structure or ground state is in some doubt; see the notes after the results.", "structure": {"cell": {"a": 8.375, "b": 11.668, "c": 8.351}, "sites": [["Li", "2a", 0, 0, 0], ["Li", "8m", 0.25, 0.25, 0.2358], ["Cr", "2d", 0, 0, 0.5], ["I", "4i", 0, 0.258, 0], ["I", "4j", 0, 0.237, 0.5], ["I", "8o", 0.2353, 0, 0.267]], "relaxed_in": "r²SCAN+U+rVV10 (U = 1 eV on Cr)", "starting_structure": "a calculated one, made by putting other elements into a structure from the Materials Project or the Crystallography Open Database and relaxing it with the learned potential PET-OMat"}, "values": {"electron_mass_mₑ": 2.4, "electron_masses_by_direction_mₑ": {"along a": 1.6, "along c": 1.7, "along b": 15}, "electron_density_of_states_mass_mₑ": 2.5, "effective_density_of_conduction_states_at_300_K_per_cm3": 9.6e+19, "conduction_bottom_at": "zone-boundary point k = (0.5, 0.5, 0.5)", "distance_to_the_next_conduction_band_of_its_spin_eV": 0.1, "distance_to_the_conduction_bottom_of_the_other_spin_eV": 1.9, "hole_mass_mₑ": 1.6, "hole_masses_by_direction_mₑ": {"along b": 1.3, "along a": 1.4, "along c": 2.3}, "hole_density_of_states_mass_mₑ": 3.3, "effective_density_of_valence_states_at_300_K_per_cm3": 1.5e+20, "valence_top_at": "Γ", "distance_to_the_next_valence_band_of_its_spin_eV": 0.0, "distance_to_the_valence_top_of_the_other_spin_eV": 0.06}, "ground_state": {"method": "r²SCAN+U+rVV10", "program": "dft", "energy_above_hull_meV_per_atom": 5, "magnetic_order": "ferromagnetic", "kind_of_order_is_decided_in_this_method": false}, "notes_on_the_results": {"notes": ["The remaining notes are on the crystal's structure and ground state.", "The magnetic order is undecided, since the lowest states are too close to rank with confidence.", "The gap depends on the order: in r²SCAN+U+rVV10 and on the same k-points, another state, with opposed spins and no net moment, has a gap that is 0.11 eV wider."]}, "run_times": {"this_property": ["r²SCAN+U+rVV10 single point with band energies, 6 runs (14 atoms, 192 k-points, spin-polarised): from 28 s (bands at 32 k-points) to 2.2 min (bands at 320 k-points) on 16 vCPUs (Intel Xeon), summing to 7.2 min.", "BoltzTraP2, band interpolation and Boltzmann transport (14 atoms, 16 bands, 689 irreducible k-points): 13 s on 4 vCPUs (Intel Xeon).", "Together these used 1.9 vCPU-hours."]}}